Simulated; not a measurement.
{"formula": "NaCeP4O12", "space_group": "P2_1/c", "property": "electric field gradients and quadrupole couplings", "method": {"name": "r²SCAN+U (U = 1 eV on Ce)", "program": "dft", "known_error": "In our tests on 74 crystals, none a known magnet or with a U, 83 quadrupole couplings lay typically 10% from the measured ones, but small ones can be far off, and in four salts with nearly degenerate d orbitals Fe's Mössbauer splittings were mostly 1.6 to 3 times too large."}, "notes": ["The gradients are for atoms at rest. Vzz is the tensor's principal value of largest size. A coupling is the size of eQVzz/h, for the isotope's tabulated quadrupole moment Q (Stone, IAEA, INDC(NDS)-0833, 2021). A site's number counts its element's sites in the structure's order.", "Spin–orbit coupling is left out, which can move the gradients at and beside Ce. In our tests it moved some heavy elements' by next to nothing, and Bi's in Bi₂Se₃ by over half.", "The gradients are those of the magnetic state, whose order, uneven filling of the orbitals or slight distortion can give a site a gradient or an asymmetry that the structure's symmetry forbids. Where it makes a site's atoms differ, the largest is given. An NQR line leaves out the hyperfine field of that order, which would split it.", "The remaining notes are on the crystal's structure and ground state.", "In our tests on UO₂, CeO₂ and CeF₃, the gap in r²SCAN+U was about 1 to 3 eV too narrow (against the measured gaps in Chen and Kaltsoyannis, J. Phys. Chem. C 126, 11426, 2022; Lukens et al., Chemical Science, 2023; and Itoh et al., Journal of Luminescence, 2009).", "r²SCAN+U can choose the wrong magnetic order, or give one to a crystal that really has none."], "caution": "Some of these results are doubtful; see the notes after them.", "structure": {"cell": {"a": 7.246, "b": 13.168, "c": 12.318, "beta": 125.43}, "sites": [["Na", "4e", 0.0626, 0.2213, 0.0651], ["Ce", "4e", 0.4599, 0.2165, 0.9753], ["P", "4e", 0.0048, 0.5996, 0.2581], ["P", "4e", 0.1203, 0.6148, 0.7354], ["P", "4e", 0.3369, 0.6277, 0.1941], ["P", "4e", 0.422, 0.089, 0.6958], ["O", "4e", 0.0771, 0.5142, 0.7883], ["O", "4e", 0.083, 0.1452, 0.898], ["O", "4e", 0.0949, 0.6226, 0.1697], ["O", "4e", 0.1871, 0.6061, 0.4041], ["O", "4e", 0.1995, 0.1645, 0.2919], ["O", "4e", 0.2156, 0.6895, 0.8458], ["O", "4e", 0.3079, 0.5798, 0.7136], ["O", "4e", 0.3153, 0.7103, 0.1045], ["O", "4e", 0.3381, 0.161, 0.583], ["O", "4e", 0.3453, 0.5224, 0.1321], ["O", "4e", 0.3531, 0.1077, 0.7871], ["O", "4e", 0.4794, 0.132, 0.1607]], "relaxed_in": "r²SCAN+U (U = 1 eV on Ce)", "starting_structure": "a calculated one from the Materials Project"}, "values": {"sites": {"Na": {"Vzz_1e21_V_per_m2": 0.64, "asymmetry": 0.5, "Vzz_axis": "at 54° to its shortest bond (to O)", "isotope": "23Na", "quadrupole_coupling_size_MHz": 1.61, "highest_NQR_line_MHz": 0.841}, "Ce": {"Vzz_1e21_V_per_m2": null}, "P1": {"Vzz_1e21_V_per_m2": -6.67, "asymmetry": 0.55}, "P2": {"Vzz_1e21_V_per_m2": -7.0, "asymmetry": 0.7}, "P3": {"Vzz_1e21_V_per_m2": -7.37, "asymmetry": 0.61}, "P4": {"Vzz_1e21_V_per_m2": -6.86, "asymmetry": 0.61}, "O1": {"Vzz_1e21_V_per_m2": 14.1, "asymmetry": 0.34, "isotope": "17O", "quadrupole_coupling_size_MHz": 8.72, "highest_NQR_line_MHz": 2.56}, "O2": {"Vzz_1e21_V_per_m2": 8.46, "asymmetry": 0.18, "isotope": "17O", "quadrupole_coupling_size_MHz": 5.24, "highest_NQR_line_MHz": 1.56}, "O3": {"Vzz_1e21_V_per_m2": 13.9, "asymmetry": 0.31, "isotope": "17O", "quadrupole_coupling_size_MHz": 8.58, "highest_NQR_line_MHz": 2.53}, "O4": {"Vzz_1e21_V_per_m2": 8.29, "asymmetry": 0.24, "isotope": "17O", "quadrupole_coupling_size_MHz": 5.13, "highest_NQR_line_MHz": 1.52}, "O5": {"Vzz_1e21_V_per_m2": 8.6, "asymmetry": 0.17, "isotope": "17O", "quadrupole_coupling_size_MHz": 5.32, "highest_NQR_line_MHz": 1.59}, "O6": {"Vzz_1e21_V_per_m2": 8.38, "asymmetry": 0.16, "isotope": "17O", "quadrupole_coupling_size_MHz": 5.19, "highest_NQR_line_MHz": 1.55}, "O7": {"Vzz_1e21_V_per_m2": 13.5, "asymmetry": 0.37, "isotope": "17O", "quadrupole_coupling_size_MHz": 8.34, "highest_NQR_line_MHz": 2.44}, "O8": {"Vzz_1e21_V_per_m2": 8.62, "asymmetry": 0.17, "isotope": "17O", "quadrupole_coupling_size_MHz": 5.34, "highest_NQR_line_MHz": 1.59}, "O9": {"Vzz_1e21_V_per_m2": 8.69, "asymmetry": 0.16, "isotope": "17O", "quadrupole_coupling_size_MHz": 5.38, "highest_NQR_line_MHz": 1.6}, "O10": {"Vzz_1e21_V_per_m2": 13.5, "asymmetry": 0.36, "isotope": "17O", "quadrupole_coupling_size_MHz": 8.33, "highest_NQR_line_MHz": 2.44}, "O11": {"Vzz_1e21_V_per_m2": 8.36, "asymmetry": 0.05, "isotope": "17O", "quadrupole_coupling_size_MHz": 5.17, "highest_NQR_line_MHz": 1.55}, "O12": {"Vzz_1e21_V_per_m2": 8.08, "asymmetry": 0.21, "isotope": "17O", "quadrupole_coupling_size_MHz": 5.0, "highest_NQR_line_MHz": 1.49}}}, "ground_state": {"method": "r²SCAN+U", "program": "dft", "energy_above_hull_meV_per_atom": 0, "magnetic_order": "ferromagnetic", "kind_of_order_is_decided_in_this_method": false}, "notes_on_the_results": {"notes": ["In 10²¹ V/m², Vzz comes out as +8.48 (asymmetry 0.85) at Ce. That isn't given as a value, since the f shell may be partly filled, and this calculation can't be relied on for which of its orbitals are filled.", "Where the asymmetry is near 1, Vzz's sign and axis say little.", "The remaining notes are on the crystal's structure and ground state.", "The magnetic order is undecided, since the lowest states are too close to rank with confidence.", "The electrons with a U may settle in several states, and this is the lowest that a search found in this cell."]}, "run_times": {"this_property": ["r²SCAN+U single point with electric field gradients (72 atoms, 40 k-points, spin-polarised): 4.8 min on 16 vCPUs (AMD EPYC)."]}}